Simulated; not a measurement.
{"formula": "SeF", "space_group": "P1", "property": "spin–orbit splittings at the band edges", "method": {"name": "r²SCAN with spin–orbit coupling", "program": "dft", "known_error": "In our tests on 11 semiconductors with no atom heavier than tellurium, r²SCAN's split-off energies were typically 5% under the measured ones (in Carrier and Wei, arXiv:cond-mat/0403409), while its gaps are usually too narrow, and its spin splittings have had only one test against measurement (Sakano et al., arXiv:1205.3005)."}, "notes": ["The bands, and so the gap, were made self-consistent with spin–orbit coupling, with no atom moved.", "Coordinates of k are in the reciprocal axes of the conventional cell.", "The remaining notes are on the crystal's structure and ground state.", "The gap of a halide in r²SCAN+rVV10 is typically 25 to 35% too narrow, by our tests."], "caution": "The crystal's structure or ground state is in some doubt; see the notes after the results.", "structure": {"cell": {"a": 4.872, "b": 6.812, "c": 6.392, "alpha": 72.24, "beta": 69.68, "gamma": 62.63}, "sites": [["Se", "1a", 0, 0, 0], ["Se", "1a", -0.0669, 0.7393, 0.4885], ["Se", "1a", 0.1145, 0.1877, 0.1968], ["Se", "1a", 0.5137, 0.2812, 0.929], ["F", "1a", -0.136, 0.6499, 0.7812], ["F", "1a", 0.181, 0.4471, 0.464], ["F", "1a", 0.6361, 0.6831, 0.4633], ["F", "1a", 0.6238, 0.0069, 0.5486]], "relaxed_in": "r²SCAN+rVV10", "starting_structure": "a calculated one from the Alexandria database"}, "values": {"r²SCAN_gap_without_the_coupling_eV": 2.12, "r²SCAN_gap_with_the_coupling_eV": 2.07, "valence_top_at": "near k = (0.48, 0.12, −0.24)", "conduction_bottom_at": "near k = (0.52, −0.05, 0.22)", "valence_spin_splitting_meV": 55, "conduction_spin_splitting_meV": 44}, "ground_state": {"method": "r²SCAN+rVV10", "program": "dft", "energy_above_hull_meV_per_atom": 60, "magnetic_order": "none"}, "notes_on_the_results": {"notes": ["Without the coupling, neither edge is a threefold level that lies clear of the other bands, so no split-off energy is given.", "Spins at the valence edge: the band's two branches lie 55 meV apart, with their spins roughly along [3 1 −2]. The edge is a valley away from the k-points at which time reversal makes them meet, so it has no linear coefficient. Of such points the band comes nearest to the edge at the zone-boundary point k = (0.5, 0, 0), 9.2 meV lower, near which its branches part by 2αk, with α of 0.16 eV Å roughly along [3 −3 1], 0.05 roughly along [2 3 2], and next to nothing at right angles to both.", "Spins at the conduction edge: the band's two branches lie 44 meV apart, with their spins roughly along [2 0 3]. The edge is a valley away from the k-points at which time reversal makes them meet, so it has no linear coefficient. Of such points the band comes nearest to the edge at the zone-boundary point k = (0.5, 0, 0.5), 8.5 meV higher, near which its branches part by 2αk, with α of 0.24 eV Å roughly along [3 2 0], 0.13 roughly along [1 −1 1], and 0.05 at right angles to both.", "The remaining notes are on the crystal's structure and ground state.", "The crystal's relaxation moved far from the starting structure.", "Another structure of this formula, one from Alexandria in space group P1 too but with its atoms arranged differently, lies 28 meV per atom below the crystal."]}, "run_times": {"this_property": ["r²SCAN single point (8 atoms, 60 k-points): 11 s on 4 vCPUs (AMD EPYC).", "r²SCAN single point (8 atoms, 240 k-points): 10 s on 16 vCPUs (AMD EPYC).", "r²SCAN single point with band energies (8 atoms, 60 k-points, bands at 212 k-points): 13 s on 16 vCPUs (AMD EPYC).", "r²SCAN single point with band energies, 3 runs (8 atoms, 60 k-points): from 10 s (bands at 15 k-points) to 15 s (bands at 47 k-points) on 4 vCPUs (AMD EPYC), summing to 36 s.", "r²SCAN+SOC single point with band energies (8 atoms, 60 k-points, with a search for the band edges over many further k-points): 24 s on 16 vCPUs (AMD EPYC).", "Together these used 16 vCPU-minutes."]}}